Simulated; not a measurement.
{"material": "monolayer MoSSe (S side down) on Re(0001)", "family": "contacts to monolayer semiconductors", "design": {"channel": "S-down-MoSSe", "contact": "Re", "face": null}, "system": "monolayer MoSSe (S side down) on Re(0001)", "channel": "MoSSe (S side down)", "contact": "Re", "contact_structure": "hcp", "contact_face": "(0001)", "method": "One unstrained sheet on a slab of the contact, relaxed in r²SCAN+rVV10 by our DFT code, with 0.1 eV of Gaussian smearing, from a structure that the learned potential PET-MAD had chosen and relaxed. The free sheet's HSE06 band edges, with spin–orbit shifts from r²SCAN in VASP, are placed by the electrostatic potential at the sheet's innermost atoms. The values are the cells' weighted mean.", "check_against_measurements": {"summary": "Against published spectra of 18 monolayers on clean conductors (such as those of Bruix et al.), hole barriers were 0.20 eV off (root mean square, and 0.64 at worst), and the change from one channel to another 0.13 eV off, while three monolayer transistors' electron barriers (Xing et al. and Liu et al.) were 0.16 to 0.63 eV under the calculated ones. The change from one contact to another is much less sure: in those spectra it was 0.23 eV off, no better than predicting no change (0.20), and in devices, mostly of thicker flakes that were calculated as one sheet, it was 0.34 eV off against 0.42, a gain that rests on one laboratory's series, with only 5 of 14 large calculated changes measured at half their size or more. One more measured contact gave no result, as its relaxation didn't settle. A later comparison, with one spectrum each of MoSSe, WSSe, PtTe₂, phosphorene, arsenene and PbI₂ (such as that of Sakano et al.), was worse: their hole barriers were 0.38 eV off (0.73 for phosphorene), and a change of channel 0.41 eV, against 0.73 for predicting none. Beyond those, only the dichalcogenides of Mo and W, PtSe₂, InSe and GaSe were compared. The other properties, the metallic compounds and most of the other contacts weren't.", "properties": {"electron barrier": {"bar": "missed, with an error of 0.23 eV in a change of contact in spectra, against 0.20 for predicting no change, though it met the bar in devices and, over all the spectra, for a change of channel", "least_change_taken_as_resolved": "0.45 eV"}, "hole barrier": {"bar": "missed, with an error of 0.23 eV in a change of contact in spectra, against 0.20 for predicting no change, though it met the bar in devices and, over all the spectra, for a change of channel", "least_change_taken_as_resolved": "0.45 eV"}}, "failed": {"a barrier's change between two contacts, against spectra": "an error in a change of 0.23 eV, against a bar of 0.40 and 0.20 for predicting no change, though it beat that against devices"}}, "limits": "This is an ideal, clean and static contact to an undoped sheet, unlike a metal that is evaporated straight onto one. The free sheet's edges are moved rigidly, which leaves out the contact's screening of the gap and the mixing of their states. Barriers read from transistors can be far lower. Only pure Fe, Co and Ni have spin, and no charge density wave is looked for, though a contact's free top layer can relax into one. The sheet can shift one thin slab's work function by up to about 0.3 eV.", "notes": ["its edges are moved with the potential at its middle, so once carriers enter a band that lies on one side, the barriers can be off by about 0.3 eV"], "caution": "Some of these results are doubtful; see the notes after them.", "definitions": "The electron barrier is the sheet's conduction edge less the Fermi level, and the hole barrier the Fermi level less its valence edge. The spacing is between the two facing planes of atoms. The work of separation parts the two without letting either relax.", "free_sheet": {"structure": "Janus 2H", "lattice_A": [3.237, 3.237], "ionisation_energy_eV": 6.376, "electron_affinity_eV": 4.429}, "values": {"electron_barrier_eV": 0.479, "hole_barrier_eV": 1.468, "work_function_of_slab_underside_eV": 4.93, "vacuum_level_change_on_adding_sheet_eV": -0.855, "rigid_work_of_separation_J_per_m2": 1.824, "spacing_between_outer_planes_A": 2.343}, "cells": [{"contact_thickness": "4 planes", "contact_strains": [0.0187, 0.0187], "area_A2": 27.22, "weight": 0.5, "values": {"electron_barrier_eV": 0.486, "hole_barrier_eV": 1.461, "work_function_of_slab_underside_eV": 4.969, "vacuum_level_change_on_adding_sheet_eV": -0.886, "rigid_work_of_separation_J_per_m2": 1.839, "spacing_between_outer_planes_A": 2.343}, "largest_force_eV_per_A": 0.011, "structure_from_learned_potential": {"cell_A": [[0.0, 5.606, 0.0], [-4.855, -2.803, 0.0], [0.0, 0.0, 26.051]], "symbols": ["Mo", "S", "Se", "Mo", "S", "Se", "Mo", "S", "Se", "Re", "Re", "Re", "Re", "Re", "Re", "Re", "Re", "Re", "Re", "Re", "Re", "Re", "Re", "Re", "Re"], "positions_A": [[-4.861, 2.799, 17.303], [-4.864, 4.78, 15.795], [-4.858, 4.632, 19.049], [-1.625, 2.801, 17.396], [-1.716, 4.61, 15.795], [-1.593, 4.688, 19.051], [-3.241, 5.602, 17.391], [-3.144, 7.421, 15.793], [-3.273, 7.488, 19.05], [-0.007, 2.698, 13.464], [-2.514, 1.457, 13.464], [-0.001, -0.002, 13.409], [-2.336, -1.354, 13.463], [-4.046, -1.402, 11.368], [-1.618, 0.0, 11.368], [-4.046, 1.402, 11.368], [-1.618, 2.803, 11.368], [0.0, 2.803, 9.064], [-2.428, 1.402, 9.064], [0.0, 0.0, 9.064], [-2.428, -1.402, 9.064], [-4.046, -1.402, 7.0], [-1.618, 0.0, 7.0], [-4.046, 1.402, 7.0], [-1.618, 2.803, 7.0]]}, "structure_after_dft": {"cell_A": [[0.0, 5.606, 0.0], [-4.855, -2.803, 0.0], [0.0, 0.0, 26.051]], "symbols": ["Mo", "S", "Se", "Mo", "S", "Se", "Mo", "S", "Se", "Re", "Re", "Re", "Re", "Re", "Re", "Re", "Re", "Re", "Re", "Re", "Re", "Re", "Re", "Re", "Re"], "positions_A": [[-4.856, 2.802, 17.252], [-4.865, 4.778, 15.785], [-4.851, 4.632, 19.021], [-1.62, 2.802, 17.38], [-1.708, 4.61, 15.785], [-1.589, 4.694, 19.021], [-3.238, 5.605, 17.365], [-3.141, 7.428, 15.785], [-3.274, 7.489, 19.021], [0.001, 2.71, 13.457], [-2.508, 1.446, 13.458], [-0.0, 0.0, 13.398], [-2.348, -1.354, 13.457], [-4.046, -1.402, 11.378], [-1.618, 0.0, 11.378], [-4.046, 1.402, 11.378], [-1.618, 2.803, 11.378], [0.0, 2.803, 9.064], [-2.428, 1.402, 9.064], [0.0, 0.0, 9.064], [-2.428, -1.402, 9.064], [-4.046, -1.402, 7.012], [-1.618, 0.0, 7.012], [-4.046, 1.402, 7.012], [-1.618, 2.803, 7.012]]}}, {"contact_thickness": "5 planes", "contact_strains": [0.0187, 0.0187], "area_A2": 27.22, "weight": 0.5, "values": {"electron_barrier_eV": 0.472, "hole_barrier_eV": 1.475, "work_function_of_slab_underside_eV": 4.892, "vacuum_level_change_on_adding_sheet_eV": -0.825, "rigid_work_of_separation_J_per_m2": 1.81, "spacing_between_outer_planes_A": 2.344}, "largest_force_eV_per_A": 0.021, "structure_from_learned_potential": {"cell_A": [[0.0, 5.606, 0.0], [-4.855, -2.803, 0.0], [0.0, 0.0, 28.265]], "symbols": ["Mo", "S", "Se", "Mo", "S", "Se", "Mo", "S", "Se", "Re", "Re", "Re", "Re", "Re", "Re", "Re", "Re", "Re", "Re", "Re", "Re", "Re", "Re", "Re", "Re", "Re", "Re", "Re", "Re"], "positions_A": [[-8.096, -0.003, 19.605], [-7.999, 1.815, 18.007], [-8.129, 1.882, 21.265], [-4.862, -0.004, 19.517], [-4.864, 1.977, 18.009], [-4.859, 1.83, 21.262], [-6.482, 2.802, 19.609], [-6.572, 4.61, 18.009], [-6.448, 4.688, 21.265], [-0.002, 2.801, 15.621], [-2.334, 1.45, 15.675], [-0.007, -0.108, 15.677], [-2.516, -1.345, 15.676], [-4.046, -1.402, 13.57], [-1.618, 0.0, 13.57], [-4.046, 1.402, 13.57], [-1.618, 2.803, 13.57], [0.0, 2.803, 11.326], [-2.428, 1.402, 11.326], [0.0, 0.0, 11.326], [-2.428, -1.402, 11.326], [-4.046, -1.402, 9.076], [-1.618, 0.0, 9.076], [-4.046, 1.402, 9.076], [-1.618, 2.803, 9.076], [0.0, 2.803, 7.0], [-2.428, 1.402, 7.0], [0.0, 0.0, 7.0], [-2.428, -1.402, 7.0]]}, "structure_after_dft": {"cell_A": [[0.0, 5.606, 0.0], [-4.855, -2.803, 0.0], [0.0, 0.0, 28.265]], "symbols": ["Mo", "S", "Se", "Mo", "S", "Se", "Mo", "S", "Se", "Re", "Re", "Re", "Re", "Re", "Re", "Re", "Re", "Re", "Re", "Re", "Re", "Re", "Re", "Re", "Re", "Re", "Re", "Re", "Re"], "positions_A": [[-8.093, -0.001, 19.583], [-7.996, 1.818, 18.0], [-8.128, 1.884, 21.235], [-4.856, -0.001, 19.464], [-4.862, 1.976, 18.0], [-4.853, 1.828, 21.235], [-6.474, 2.802, 19.591], [-6.566, 4.611, 18.0], [-6.442, 4.693, 21.235], [-0.0, 2.803, 15.592], [-2.333, 1.459, 15.677], [0.002, -0.111, 15.677], [-2.525, -1.348, 15.678], [-4.046, -1.402, 13.56], [-1.618, 0.0, 13.56], [-4.046, 1.402, 13.56], [-1.618, 2.803, 13.56], [0.0, 2.803, 11.331], [-2.428, 1.402, 11.331], [0.0, 0.0, 11.331], [-2.428, -1.402, 11.331], [-4.046, -1.402, 9.102], [-1.618, 0.0, 9.102], [-4.046, 1.402, 9.102], [-1.618, 2.803, 9.102], [0.0, 2.803, 7.02], [-2.428, 1.402, 7.02], [0.0, 0.0, 7.02], [-2.428, -1.402, 7.02]]}}], "notes_on_the_results": {"notes": ["the sheet is polar, so its ionisation energy and affinity are those of the side that faces the contact; on the free sheet's far side the vacuum level differs from that side's by −0.74 eV, in r²SCAN", "the sheet is chemically bound, by over 1 J/m², so mixed states may lie in its gap, and the barriers only say where the free sheet's edges would lie"]}, "run_times": ["starting structure from the learned potential PET-MAD, 2 runs (25 to 29 atoms): 25 to 28 s each on 16 vCPUs (AMD EPYC).", "r²SCAN+rVV10 relaxation in our DFT code, 2 runs (25 to 29 atoms): 60 to 110 s each on 16 vCPUs (AMD EPYC).", "r²SCAN+rVV10 single point in our DFT code, 2 runs (25 to 29 atoms): 84 to 86 s each on 16 vCPUs (AMD EPYC).", "r²SCAN+rVV10 single points on the whole and its two parts in our DFT code, 2 runs (25 to 29 atoms): 80 to 92 s each on 16 vCPUs (Intel Xeon)."]}